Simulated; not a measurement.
{"step": "CH2CH* + O* → CH2C* + OH*", "face": "Cu(111)", "about": "Part of a network of reactions for the thermal atomic layer deposition of Cu on itself. The slab was cut from the crystal at rev-vdW-DF2's lattice (a = 3.608 Å), and is 6.2 Å thick, with its lowest 50% of atoms held. In rev-vdW-DF2's tests of this slab with Cl, CO and an adatom, a finer k-mesh than the energies' moved an energy of adsorption by up to 0.02 eV (1.4%), a wider cell (where the site was the same) by 0.03 eV (2.2%), and more held layers by 0.04 eV (3.0%), where the percentages are of those energies' mean size.", "method": "Plane-wave PAW DFT in our DFT code. rev-vdW-DF2 made the structures and vibrations, from starts that learned potentials proposed, and r²SCAN+rVV10, optB88-vdW and RPBE are single points on those structures. optB88-vdW is close kin to rev-vdW-DF2, so their agreement shows little, and RPBE has no dispersion, so it binds large fragments too weakly. A star marks what is adsorbed. Each fragment is alone in its cell on a clean face, where a film that grows is crowded and rough. Energies are electronic, with no zero-point energy unless they say so. The slab is Cu64, with its lowest 32 atoms held, in a cell of 0.90 nm² by 22.5 Å, with a dipole correction. Its k-mesh is 2×2 shifted for structures and 4×4 shifted for energies, which are extrapolated from a Gaussian smearing of 0.2 eV. Each energy had a search for lower electronic states. rev-vdW-DF2's also tested for a magnet, and the other methods have spin only where it found one. Wavenumbers are with the slab held still, so by the reduced mass the stretch of a bond to one of its atoms is too low, by up to about half where that atom is much the lighter. Reactants and products are each at their lowest found, and apart, from runs that aren't among those timed here. Atoms count as bonded within 1.22 times the sum of their covalent radii plus 0.1 Å, and hollows of different stacking aren't told apart.", "search": "The learned potential PET-MAD began 18 scans and 40 guesses with the bonds half made, and refined the lowest, which it also tried at 24 other places. Another learned potential climbed from 32 copies of the lowest tops. DFT tried 3 of the lowest paths, and a lower one may exist. Moves between sites and conformers are taken to be faster than the step. One calculator jumped between all these structures, which is the likely cause of any warning on its trajectory's energy.", "known_errors": ["Against 15 barriers of small molecules on Ru, Rh, Ir and NiAl, derived from measurements (three are those of functionals that match molecular beams, one of them RPBE), the mean absolute error was 0.41 eV (46% of the mean size) in rev-vdW-DF2, 0.50 (55%) in r²SCAN+rVV10, 0.35 (39%) in optB88-vdW and 0.16 (18%) in RPBE. On average rev-vdW-DF2 put the 7 from the gas 0.56 eV (77%) too low, the 5 splittings on the surface 0.29 eV (31%) too low and the 3 recombinations 0.28 eV (22%) too high. In rev-vdW-DF2, 29 differences between them of over 0.2 eV (0.87 on average) were 58% off, and 86% had the right sign. So rev-vdW-DF2 missed our pass mark (0.2 eV and 25%, with differences under 50% off and 85% right in sign). RPBE met it. Trends between faces are barely tested. No measured case had a halogen, a precursor or a large ligand, or was on Mo or a silicide.", "A random 162 steps were searched again on PET-MAD alone, about three times as hard and from another seed. In rev-vdW-DF2 its top was over 0.1 eV lower (about 14% of a typical barrier) in 24, and that much higher in 11. Only 10 of the lower ones were converged saddles that lead to the products, and those were at most 0.5 eV lower.", "As a test of the program alone, VASP made r²SCAN+rVV10 single points on the same structures for 1099 steps of smaller fragments without spin. Its barriers differed from our DFT code's by a mean 0.004 eV (0.6% of their mean size), and by at most 0.03."], "outcome": "The top is a saddle that was converged on DFT's forces, with a negative curvature along its mode. DFT relaxations from its two sides gave the structures before and after it. Those could stop at 0.05 eV/Å, so either may be a shelf and no true minimum.", "top_above_the_reactants_eV": {"rev-vdW-DF2": 0.91, "r²SCAN+rVV10": 1.02, "optB88-vdW": 0.96, "RPBE": 0.92, "range": "0.11 eV, 12% of their mean size (0.11 eV without RPBE)"}, "reaction_energy_eV": {"rev-vdW-DF2": -0.24, "r²SCAN+rVV10": -0.22, "optB88-vdW": -0.22, "RPBE": -0.24, "range": "0.02 eV, 9% of their mean size (0.02 eV without RPBE)", "signs": "agree"}, "rates": {"about": "By transition-state theory, at kT/h over the highest in free energy of the top and the two sides, with no tunnelling, diffusion or count of equivalent paths. Where two fragments meet, a constant is per site, and is to be multiplied by both coverages. The adsorbate's atoms vibrate harmonically on a rigid slab, with imaginary modes and those under 50 cm⁻¹ raised to that, which understates the entropy of what is loosely bound.", "°C": [200, 300, 400], "forward": {"rev-vdW-DF2_zero_point_change_to_the_top_eV": -0.15, "rev-vdW-DF2_prefactor_over_the_top_at_300_°C_per_s": "7.6e+12", "log10_rate_constant_per_s": {"rev-vdW-DF2": [4.7, 6.2, 7.2], "r²SCAN+rVV10": [3.5, 5.2, 6.4], "optB88-vdW": [4.2, 5.8, 6.9], "RPBE": [4.6, 6.1, 7.2], "range": [1.2, 1.0, 0.8], "range_without_RPBE": [1.2, 1.0, 0.8]}}, "backward": {"rev-vdW-DF2_zero_point_change_to_the_top_eV": -0.12, "rev-vdW-DF2_prefactor_over_the_top_at_300_°C_per_s": "2.2e+12", "log10_rate_constant_per_s": {"rev-vdW-DF2": [1.4, 3.3, 4.6], "r²SCAN+rVV10": [0.4, 2.4, 3.9], "optB88-vdW": [1.0, 3.0, 4.4], "RPBE": [1.2, 3.1, 4.5], "range": [1.0, 0.9, 0.7], "range_without_RPBE": [1.0, 0.9, 0.7]}}}, "in_rev-vdW-DF2": {"apart": {"CH2CH*": "C to 3 Cu; C to 1 Cu", "O*": "O to 3 Cu", "CH2C*": "C to 3 Cu", "OH*": "O to 3 Cu"}, "along_the_path": {"before": {"eV_against_the_top_on_the_structures_mesh": -0.86, "parting_C1–H2_Å": 1.1, "forming_H2–O6_Å": 2.42, "bonded": "C to 2 Cu; O to 3 Cu"}, "top": {"eV_against_the_top_on_the_structures_mesh": 0.0, "parting_C1–H2_Å": 1.38, "forming_H2–O6_Å": 1.29, "bonded": "C to 3 Cu; C to 1 Cu; O to 3 Cu"}, "after": {"eV_against_the_top_on_the_structures_mesh": -1.08, "parting_C1–H2_Å": 4.09, "forming_H2–O6_Å": 0.97, "bonded": "C to 3 Cu; O to 3 Cu"}}, "at_the_top": {"bonds_to_the_slab_Å": {"C1–Cu(s)": [1.95, 2.1, 2.16], "C3–Cu(s)": [2.27], "O6–Cu(s)": [1.91, 1.94, 2.17]}, "own_bonds_Å": {"C1–H2": 1.38, "C1–C3": 1.37, "C3–H4": 1.1, "C3–H5": 1.1}, "bader_charge_e": -1.15, "bader_charges_e": {"C1": -0.53, "H2": 0.39, "C3": -0.1, "H4": 0.05, "H5": 0.05, "O6": -1.0}, "work_function_eV": {"clean": 5.02, "with_it": 4.86}, "d_band_centre_of_the_bonded_atoms_when_clean_eV": -2.44, "largest_move_of_a_slab_atom_Å": 0.14, "wavenumbers_cm-1": "1533i 132 149 199 303 311 375 418 501 527 888 954 1043 1282 1325 1453 2981 3050", "structure_Å": "C1 0.00 0.00 1.45; H2 -1.36 0.09 1.63; C3 0.90 0.58 2.31; H4 1.85 0.11 2.59; H5 0.62 1.46 2.91; O6 -2.62 0.02 1.32; Cu(s) -1.22 1.03 -0.01; Cu(s) 0.07 -1.38 0.08; Cu(s) 1.32 0.94 0.11; Cu(s) -3.84 0.94 0.13; Cu(s) -2.58 -1.42 0.05"}}, "run_times": ["a search for a fragment's poses with the learned potential PET-MAD (69 atoms): 173 s on 16 vCPUs (AMD EPYC).", "a search for a step's saddles with the learned potential PET-MAD (70 atoms): 1,234 s on 16 vCPUs (AMD EPYC).", "rev-vdW-DF2 search for a saddle and its ends in our DFT code, with the learned potential PET-MAD choosing the steps (70 atoms): 707 s on 16 vCPUs (AMD EPYC).", "rev-vdW-DF2 relaxation of a slab in our DFT code (64 atoms): 33 s on 16 vCPUs (AMD EPYC).", "rev-vdW-DF2 single point on a slab in our DFT code, with a search for lower electronic states, 3 runs (64 to 70 atoms): 61 to 769 s each on 16 vCPUs (AMD EPYC, Intel Xeon).", "r²SCAN+rVV10 single point on a slab in our DFT code, with a search for lower electronic states, 2 runs (64 to 70 atoms): 156 to 187 s each on 16 vCPUs (AMD EPYC).", "optB88-vdW single point on a slab in our DFT code, with a search for lower electronic states, 2 runs (64 to 70 atoms): 51 to 107 s each on 16 vCPUs (AMD EPYC, Intel Xeon).", "RPBE single point on a slab in our DFT code, with a search for lower electronic states, 2 runs (64 to 70 atoms): 42 to 147 s each on 16 vCPUs (AMD EPYC, Intel Xeon).", "searches for saddles and their ends with a learned potential, and not DFT (70 atoms): 15 s on one shared H100.", "rev-vdW-DF2 force constants of an adsorbate by finite differences in our DFT code (70 atoms): 750 s on 16 vCPUs (Intel Xeon)."]}